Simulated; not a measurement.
{"formula": "CuVO2(C10H9N3)(PO4)", "space_group": "P-1", "property": "a calculation that gave no result", "of": {"calculation": "magnetocrystalline anisotropy", "settings": {"functional": "r2SCAN", "self-consistent": false}}, "method": {"name": "magnetocrystalline anisotropy, for the crystal as relaxed in r²SCAN+rVV10", "program": "dft"}, "notes": ["The remaining notes are on the crystal's structure and ground state.", "r²SCAN binds monovalent Cu in oxides too weakly against divalent Cu and the metal, by about 0.1 eV for each Cu atom in our test against measurement. So it makes Cu₂O unstable against CuO and Cu, though the real one is stable.", "Without a U, the gap in r²SCAN+rVV10 of a compound with moments on an open d shell can be several times too narrow.", "r²SCAN+rVV10 can choose the wrong magnetic order, or give one to a crystal that really has none."], "caution": "The crystal's structure or ground state is in some doubt; see the notes after the results.", "structure": {"cell": {"a": 7.258, "b": 9.206, "c": 10.339, "alpha": 110.41, "beta": 107.27, "gamma": 86.62}, "sites": [["Cu", "2i", 0.1984, 0.5156, 0.2564], ["V", "2i", 0.4084, 0.6908, 0.1032], ["C", "2i", -0.0164, 0.7831, 0.8079], ["C", "2i", 0.0323, 0.0722, 0.3459], ["C", "2i", 0.0267, 0.918, 0.7918], ["C", "2i", 0.1299, 0.198, 0.461], ["C", "2i", 0.1709, 0.3315, 0.4362], ["C", "2i", 0.3247, 0.798, 0.4815], ["C", "2i", 0.3214, 0.6007, 0.5717], ["C", "2i", 0.4198, 0.9008, 0.6155], ["C", "2i", 0.4196, 0.6997, 0.7119], ["C", "2i", 0.4706, 0.8494, 0.7331], ["P", "2i", 0.1864, 0.3768, 0.9188], ["O", "2i", 0.0222, 0.3266, 0.7823], ["O", "2i", 0.1397, 0.3875, 0.0546], ["O", "2i", 0.3546, 0.2593, 0.9023], ["O", "2i", 0.2813, 0.5368, 0.9368], ["O", "2i", 0.2862, 0.8431, 0.1269], ["O", "2i", 0.4254, 0.62, 0.2335], ["N", "2i", 0.1162, 0.3404, 0.3034], ["N", "2i", 0.2796, 0.6491, 0.4587], ["N", "2i", 0.2719, 0.4527, 0.5548], ["H", "2i", 0.0006, 0.9666, 0.3609], ["H", "2i", 0.026, 0.7699, 0.9123], ["H", "2i", 0.1053, 0.0135, 0.8852], ["H", "2i", 0.2821, 0.8301, 0.3859], ["H", "2i", 0.1724, 0.1991, 0.5711], ["H", "2i", 0.3323, 0.4249, 0.645], ["H", "2i", 0.4558, 1.0183, 0.6281], ["H", "2i", 0.4514, 0.0728, 0.1605], ["H", "2i", 0.4528, 0.6552, 0.7999]], "relaxed_in": "r²SCAN+rVV10", "starting_structure": "a measured one from the Crystallography Open Database"}, "ground_state": {"method": "r²SCAN+rVV10", "program": "dft", "energy_above_hull_meV_per_atom": 196, "magnetic_order": "ferromagnetic", "kind_of_order_is_decided_in_this_method": false}, "notes_on_the_results": {"notes": ["The anisotropy is not settled, since second variation couldn't be solved, and self-consistent runs alone aren't made for an order of so low a symmetry. The finest k-mesh has 18 points, with a smearing of 0.05 eV.", "The remaining notes are on the crystal's structure and ground state.", "The crystal's relaxation moved far from the starting structure.", "Its volume ends 8% smaller and its cell's b ends 7% shorter than in the measured structure from which it began. The calculation leaves out thermal and zero-point expansion.", "The magnetic order is undecided, since the lowest states are too close to rank with confidence.", "The gap depends on the order: in r²SCAN+rVV10 and on the same k-points, another state, with opposed spins and no net moment, has a gap that is 0.06 eV wider."]}, "run_times": {"this_calculation": ["r²SCAN single point with force-theorem magnetic anisotropy, stopped by an error (62 atoms, 18 k-points, spin-polarised): 1.9 min on 16 vCPUs (AMD EPYC).", "r²SCAN single point (62 atoms, 18 k-points, spin-polarised): 61 s on 16 vCPUs (AMD EPYC).", "pymatgen, Ewald sums of magnetic dipoles: 1 s on 4 vCPUs (AMD EPYC).", "Together these used 46 vCPU-minutes."]}}